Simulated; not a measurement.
{"formula": "MgHgO2", "space_group": "R-3m", "property": "point defect", "of": {"defect": "interstitial O"}, "method": {"name": "HSE06 supercell at one k-point, with the atoms held where r²SCAN left them after a search in PBEsol, and corrected for its size", "program": "VASP 6.6.1, with our DFT code for the band gap and the permittivities, and pydefect 0.10.1 for the correction", "known_error": "This sort of defect wasn't checked systematically, but donors' levels deeper than 0.1 eV were 0.3 eV from measured ones on average, and anion vacancies' 0.5 eV."}, "notes": ["Charges from +2 to −2 were calculated, in a supercell of 64 atoms whose images lie 9.5 Å apart. There, at one mean-value k-point, away from Γ, VASP relaxed 17 defect structures with PBEsol, and then, with r²SCAN, the best at each charge that the defect held. A relaxation stops, often at its first step in the second functional, once it is predicted to gain under 4 meV more in the first or 8 meV in the second, and that gain is counted. One that runs out of steps may have up to 50 meV left. The size correction (after Kumagai and Oba) uses a static permittivity of 7.3 to 9.9 by axis.", "Each charge's spin was chosen at a k-point that splits degenerate levels, and in PBEsol unless another came close there, so a higher one may be the true one. Only its likeliest places were calculated, so a lower one may have been missed. Only the nearest neighbours are listed, so longer bonds may be left out.", "The remaining notes are on the crystal's structure and ground state.", "The gap in r²SCAN is typically 20 to 30% too narrow, by our tests.", "With spin–orbit coupling a gap in r²SCAN is usually too narrow, so it needn't be nearer the real one than the gap without."], "caution": "Some of these results are doubtful; see the notes after them.", "structure": {"cell": {"a": 3.199, "c": 18.042}, "sites": [["Mg", "3a", 0, 0, 0], ["Hg", "3b", 0, 0, 0.5], ["O", "6c", 0, 0, 0.3905]], "relaxed_in": "r²SCAN", "starting_structure": "a calculated one, made by putting other elements into a structure from the Materials Project or the Crystallography Open Database and relaxing it with the learned potential PET-OMat"}, "values": {"host_band_gap_eV": 3.21, "stable_charges": [1, 0, -2], "transition_levels": [{"charges": "+1/0", "above_valence_band_eV": 0.57, "below_conduction_band_eV": 2.64}, {"charges": "0/-2", "above_valence_band_eV": 2.8, "below_conduction_band_eV": 0.41}]}, "ground_state": {"method": "r²SCAN", "program": "our DFT code", "energy_above_hull_meV_per_atom": 0, "magnetic_order": "none"}, "notes_on_the_results": {"notes": ["VASP then ran HSE06 on four of the defect's structures and on the perfect cell, with the atoms held. Those are the states that were stable in r²SCAN or might become so, and the hybrid hasn't tested any other charge. The valence-band top is the perfect cell's highest level, moved by r²SCAN's step from its k-point to the true top, and the gap of 3.2 eV is HSE06's by our DFT code. These values leave out spin–orbit coupling, which narrows the ground state's gap by 0.13 eV.", "As the Fermi level rises through the gap, the defect's charge goes from +1 to 0, then −2. (+1/0) lies 0.57 eV above the valence-band top and 2.64 eV below the conduction-band bottom. (0/−2) lies 2.80 eV above the valence-band top and 0.41 eV below the conduction-band bottom. It takes more than one electron at once (negative U), and there the charge −1 lies 0.31 eV higher.", "Counting from the valence-band top, the study from r²SCAN's energies, in the same gap, has (+1/0) at 0.79 eV; (0/−2) at 2.65 eV.", "At a charge of −2, it has 1 Mg at 2.13 Å, 3 Hg at 2.16 Å and 1 O at 2.59 Å. At a charge of 0, it has 1 O at 1.49 Å, and one O atom has moved 0.7 Å away from it. At a charge of +1, with one unpaired electron and 76% of the atoms' spin on two O, it has 1 O at 1.38 Å, and one O atom has moved 0.7 Å away from it.", "At a charge of +1, HSE06 leaves a force of 1.9 eV/Å, net of any in the perfect cell, on an atom, so that state might gain up to some tenths of an eV by relaxing.", "HSE06 often makes so wide a gap too narrow, by a few tenths of an eV or, in the widest, by over 2 eV, so levels may lie further from one edge or both than is given, and one just inside the true gap may be missed."]}, "run_times": {"this_property": ["Our DFT code, r²SCAN single point (4 atoms, 196 k-points): 3 s on 4 vCPUs (AMD EPYC 9R45).", "Our DFT code, HSE06 single point with band energies (4 atoms, 196 k-points, bands at 3 k-points): 15 s on 16 vCPUs (Intel Xeon).", "Our DFT code, r²SCAN single point with band energies (4 atoms, 432 k-points, bands at 4 k-points): 4 s on 4 vCPUs (Intel Xeon 6975P-C).", "Our DFT code, r²SCAN DFPT Γ-point phonons, permittivity and Born charges with their ground state (4 atoms, 338 k-points, further k-points of its own for the field's response): 25 s on 4 vCPUs (Intel Xeon 6975P-C).", "pydefect, finite-size charge corrections, 19 runs: 2 to 3 s each on 4 vCPUs (AMD EPYC), summing to 49 s.", "Its runs, timed or not, include those on the perfect crystal, and the semilocal search for the defect's structures."]}}